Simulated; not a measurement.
{"formula": "AuIn3Ga3Ge2", "space_group": "P-62m", "property": "electric field gradients and quadrupole couplings", "method": {"name": "r²SCAN", "program": "dft", "known_error": "In our tests on 74 crystals, 83 quadrupole couplings of various elements lay typically 10% from the measured ones, and within 25% four times in five, though small ones can be far off."}, "notes": ["Spin–orbit coupling is left out, which can move the gradients at and beside Au and In. In our tests it moved some heavy elements' by next to nothing, and Bi's in Bi₂Se₃ by over half."], "caution": "Some of these results are doubtful; see the notes after them.", "structure": {"cell": {"a": 7.168, "c": 4.209}, "sites": [["Au", "1a", 0, 0, 0], ["In", "3f", 0.4011, 0, 0], ["Ga", "3g", 0.749, 0, 0.5], ["Ge", "2d", "1/3", "2/3", 0.5]], "relaxed_in": "r²SCAN", "starting_structure": "a calculated one from the Alexandria database"}, "values": {"sites": null}, "ground_state": {"method": "r²SCAN", "program": "dft", "energy_above_hull_meV_per_atom": 141, "magnetic_order": "none"}, "notes_on_the_results": {"notes": ["The gradients are for atoms at rest. Vzz is the tensor's principal value of largest size, in 10²¹ V/m², and η its asymmetry. C_Q is the size of eQVzz/h, for ¹⁹⁷Au, which has spin 3/2 and Q = +547 mb (Stone, IAEA, INDC(NDS)-0833, 2021). None is given as a value, since a gradient at Au didn't settle.", "The gradient at Au didn't settle, since its Vzz of about +0.18 changes by 0.32 on a coarser mesh of k-points.", "Vzz at other sites: In −4.03, Ga +0.80 (with η = 0.93, so of unsure sign), Ge +0.87.", "At another element's site that isn't called unsure, a coarser mesh of k-points may change the gradient by up to a quarter, or by 0.04 × 10²¹ V/m² where it is small."]}, "run_times": {"this_property": ["r²SCAN single point with electric field gradients (9 atoms, 2,880 k-points, 800 eV cutoff): 77 s on 16 vCPUs (AMD EPYC).", "r²SCAN single point with electric field gradients (9 atoms, 1,215 k-points, 800 eV cutoff): 2.4 min on 4 vCPUs (AMD EPYC).", "Together these used 30 vCPU-minutes."]}}